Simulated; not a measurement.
{"step": "Ta(CH3)* + H* → Ta* + CH4*", "face": "ε-TaN(10-11)", "about": "Part of a network of reactions for the thermal atomic layer deposition of TaN on itself. The slab was cut from the crystal at rev-vdW-DF2's lattice (a = 5.210, c = 2.913 Å), and is 9.2 Å thick, with its lowest 58% of atoms held and N outermost. In rev-vdW-DF2 it had the lowest surface energy of 12 endings with the film's own formula, of 4 low-index faces that aren't polar, each in its smallest cell. In rev-vdW-DF2's tests of this slab with Cl, CO and an adatom, a finer k-mesh than the energies' moved an energy of adsorption by up to 0.02 eV (0.7%), a wider cell (where the site was the same) by 0.006 eV (0.3%), and more held layers by 0.03 eV (1.1%), where the percentages are of those energies' mean size. Vibrations are taken on a rigid slab, so by the reduced mass the stretch of a bond to one of its N, other than H's, can be a quarter or more too low. The film is taken to be this form of the crystal, though it may grow in another, or be amorphous.", "method": "Plane-wave PAW DFT in our DFT code. rev-vdW-DF2 made the structures and vibrations, from starts that learned potentials proposed, and r²SCAN+rVV10, optB88-vdW and RPBE are single points on those structures. optB88-vdW is close kin to rev-vdW-DF2, so their agreement shows little, and RPBE has no dispersion, so it binds large fragments too weakly. A star marks what is adsorbed. Each fragment is alone in its cell on a clean face, where a film that grows is crowded and rough. Energies are electronic, with no zero-point energy unless they say so. The slab is Ta48N48, with its lowest 56 atoms held, in a cell of 1.12 nm² by 25 Å, with a dipole correction. Its k-mesh is 2×2 shifted for structures and 3×3 shifted for energies, which are extrapolated from a Gaussian smearing of 0.2 eV. Each energy had a search for lower electronic states. rev-vdW-DF2's also tested for a magnet, and the other methods have spin only where it found one. Wavenumbers are with the slab held still, so by the reduced mass the stretch of a bond to one of its atoms is too low, by up to about half where that atom is much the lighter. Reactants and products are each at their lowest found, and apart, from runs that aren't among those timed here. Atoms count as bonded within 1.22 times the sum of their covalent radii plus 0.1 Å, and hollows of different stacking aren't told apart.", "search": "The learned potential PET-MAD began 18 scans and 40 guesses with the bonds half made, and refined the lowest. Another learned potential climbed from 32 copies of the lowest tops. DFT tried 2 of the lowest paths, and a lower one may exist. Moves between sites and conformers are taken to be faster than the step. One calculator jumped between all these structures, which is the likely cause of any warning on its trajectory's energy.", "known_errors": ["Against 15 barriers of small molecules on Ru, Rh, Ir and NiAl, derived from measurements (three are those of functionals that match molecular beams, one of them RPBE), the mean absolute error was 0.41 eV (46% of the mean size) in rev-vdW-DF2, 0.50 (55%) in r²SCAN+rVV10, 0.35 (39%) in optB88-vdW and 0.16 (18%) in RPBE. On average rev-vdW-DF2 put the 7 from the gas 0.56 eV (77%) too low, the 5 splittings on the surface 0.29 eV (31%) too low and the 3 recombinations 0.28 eV (22%) too high. In rev-vdW-DF2, 29 differences between them of over 0.2 eV (0.87 on average) were 58% off, and 86% had the right sign. So rev-vdW-DF2 missed our pass mark (0.2 eV and 25%, with differences under 50% off and 85% right in sign). RPBE met it. Trends between faces are barely tested. No measured case had a halogen, a precursor or a large ligand, or was on Mo or a silicide.", "In all 26 whole reactions that were checked against tabulated enthalpies (of metal halides, carbonyls and RuO₄), all four methods put the way from the gaseous precursor to the film too far uphill, by a mean 1.6 to 1.9 eV a molecule (47% to 57% of the mean size). Their spread doesn't show this error, and how it's shared among the steps is unknown.", "A random 162 steps were searched again on PET-MAD alone, about three times as hard and from another seed. In rev-vdW-DF2 its top was over 0.1 eV lower (about 14% of a typical barrier) in 24, and that much higher in 11. Only 10 of the lower ones were converged saddles that lead to the products, and those were at most 0.5 eV lower.", "As a test of the program alone, VASP made r²SCAN+rVV10 single points on the same structures for 1099 steps of smaller fragments without spin. Its barriers differed from our DFT code's by a mean 0.004 eV (0.6% of their mean size), and by at most 0.03."], "outcome": "The top is a saddle that was converged on DFT's forces, with a negative curvature along its mode. DFT relaxations from its two sides gave the structures before and after it. Those could stop at 0.05 eV/Å, so either may be a shelf and no true minimum. It's the highest point of a path of several stages, not all of which DFT followed.", "top_above_the_reactants_eV": {"rev-vdW-DF2": 1.55, "r²SCAN+rVV10": 1.79, "optB88-vdW": 1.55, "RPBE": 1.44, "range": "0.35 eV, 22% of their mean size (0.24 eV without RPBE)"}, "reaction_energy_eV": {"rev-vdW-DF2": 1.25, "r²SCAN+rVV10": 1.44, "optB88-vdW": 1.26, "RPBE": 1.35, "range": "0.19 eV, 14% of their mean size (0.19 eV without RPBE)", "signs": "agree"}, "rates": {"about": "By transition-state theory, at kT/h over the highest in free energy of the top and the two sides, with no tunnelling, diffusion or count of equivalent paths. Where two fragments meet, a constant is per site, and is to be multiplied by both coverages. The adsorbate's atoms vibrate harmonically on a rigid slab, with imaginary modes and those under 50 cm⁻¹ raised to that, which understates the entropy of what is loosely bound.", "°C": [200, 300, 400], "forward": {"rev-vdW-DF2_zero_point_change_to_the_top_eV": 0.12, "rev-vdW-DF2_prefactor_over_the_top_at_300_°C_per_s": "4.2e+13", "log10_rate_constant_per_s": {"rev-vdW-DF2": [-4.2, -1.1, 1.2], "r²SCAN+rVV10": [-6.8, -3.2, -0.7], "optB88-vdW": [-4.2, -1.1, 1.2], "RPBE": [-3.0, 0.0, 2.0], "range": [3.8, 3.2, 2.7], "range_without_RPBE": [2.6, 2.1, 1.9]}}, "backward": {"rev-vdW-DF2_zero_point_change_to_the_top_eV": -0.02, "rev-vdW-DF2_prefactor_over_the_top_at_300_°C_per_s": "3.6e+13", "log10_rate_constant_per_s": {"rev-vdW-DF2": [10.5, 11.1, 11.5], "r²SCAN+rVV10": [9.9, 10.6, 11.1], "optB88-vdW": [10.6, 11.2, 11.6], "RPBE": [12.8, 13.0, 13.1], "range": [2.9, 2.4, 2.0], "range_without_RPBE": [0.7, 0.6, 0.5]}}}, "in_rev-vdW-DF2": {"apart": {"Ta(CH3)*": "Ta to 2 N and 4 Ta", "H*": "H to 2 Ta", "Ta*": "Ta to 2 N and 4 Ta", "CH4*": "C to 1 Ta; H to 1 Ta"}, "along_the_path": {"before": {"eV_against_the_top_on_the_structures_mesh": -0.42, "parting_Ta1–C2_Å": 2.4, "forming_C2–H6_Å": 1.13, "bonded": "Ta to 2 N and 4 Ta"}, "top": {"eV_against_the_top_on_the_structures_mesh": 0.0, "parting_Ta1–C2_Å": 3.7, "forming_C2–H6_Å": 1.1, "bonded": "Ta to 2 N and 4 Ta"}, "after": {"eV_against_the_top_on_the_structures_mesh": -0.23, "parting_Ta1–C2_Å": 4.75, "forming_C2–H6_Å": 1.11, "bonded": "Ta to 2 N and 4 Ta; C to 1 Ta"}}, "at_the_top": {"bonds_to_the_slab_Å": {"Ta1–N(s)": [2.0, 2.0], "Ta1–Ta(s)": [2.77, 2.81, 3.11, 3.22]}, "own_bonds_Å": {"C2–H3": 1.1, "C2–H4": 1.1, "C2–H5": 1.1, "C2–H6": 1.1}, "bader_charge_e": 0.81, "bader_charges_e": {"Ta1": 0.84, "C2": -0.02, "H3": -0.0, "H4": -0.03, "H5": 0.01, "H6": 0.0}, "work_function_eV": {"clean": 4.28, "with_it": 3.71}, "d_band_centre_of_the_bonded_atoms_when_clean_eV": 0.95, "largest_move_of_a_slab_atom_Å": 0.22, "wavenumbers_cm-1": "47i 33 69 77 98 120 131 139 186 1259 1284 1301 1494 1499 2915 3008 3020 3047", "structure_Å": "Ta1 0.00 0.00 0.91; C2 -2.46 1.62 3.15; H3 -3.39 1.84 2.63; H4 -2.29 0.53 3.09; H5 -2.55 1.91 4.21; H6 -1.63 2.17 2.69; Ta(s) -1.69 0.12 -1.29; Ta(s) 0.25 2.69 -0.84; Ta(s) 0.31 -2.54 -0.85; N(s) 0.36 0.64 -0.95; Ta(s) 2.44 0.01 -0.49; N(s) -1.19 -1.45 0.19"}}, "run_times": ["a search for a fragment's poses with the learned potential PET-MAD (101 atoms): 251 s on 16 vCPUs (AMD EPYC).", "a search for a step's saddles with the learned potential PET-MAD (102 atoms): 2,170 s on 16 vCPUs (Intel Xeon).", "rev-vdW-DF2 search for a saddle and its ends in our DFT code, with the learned potential PET-MAD choosing the steps, 2 runs (102 atoms): 1,397 to 5,262 s each on 16 vCPUs (AMD EPYC).", "rev-vdW-DF2 relaxation of a slab in our DFT code (96 atoms): 72 s on 16 vCPUs (AMD EPYC).", "rev-vdW-DF2 single point on a slab in our DFT code, with a search for lower electronic states, 3 runs (96 to 102 atoms): 51 to 1,137 s each on 16 vCPUs (Intel Xeon).", "r²SCAN+rVV10 single point on a slab in our DFT code, with a search for lower electronic states, 2 runs (96 to 102 atoms): 397 to 514 s each on 16 vCPUs (Intel Xeon).", "optB88-vdW single point on a slab in our DFT code, with a search for lower electronic states, 2 runs (96 to 102 atoms): 78 to 129 s each on 16 vCPUs (AMD EPYC, Intel Xeon).", "RPBE single point on a slab in our DFT code, with a search for lower electronic states, 2 runs (96 to 102 atoms): 114 to 153 s each on 16 vCPUs (Intel Xeon).", "searches for saddles and their ends with a learned potential, and not DFT (102 atoms): 25 s on one shared H100.", "rev-vdW-DF2 force constants of an adsorbate by finite differences in our DFT code (102 atoms): 1,237 s on 16 vCPUs (Intel Xeon)."]}